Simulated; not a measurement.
{"formula": "TlCrP2O7", "space_group": "P2_1/c", "property": "band gap and magnetic moments under pressure", "method": {"name": "r²SCAN+U (U = 1 eV on Cr), from cells of slightly less and more volume with the shape and atoms relaxed, at 0 K", "program": "dft", "known_error": "In our tests of r²SCAN on nine mostly stiff crystals without moments, the gap's dE/d ln V was on average 1.0 eV from the measured one and its dE/dP 7 meV per GPa, though a soft crystal's error per GPa can be many times that, and those tests say nothing of a magnet's slopes."}, "notes": ["The slopes leave out spin–orbit coupling, which can change them.", "The remaining notes are on the crystal's structure and ground state.", "In our tests on oxides, the gap in r²SCAN with a U missed measured ones by 0.5 eV on average, and was about as often too wide as too narrow.", "r²SCAN+U can choose the wrong magnetic order, or give one to a crystal that really has none."], "caution": "Some of these results are doubtful; see the notes after them.", "values": {"gap_slope_with_pressure_meV_per_GPa": null, "gap_slope_with_log_volume_eV": null, "least_direct_gap_slope_with_log_volume_eV": null, "log_moment_slope_with_log_volume": 0.04, "hydrostatic_bulk_modulus_GPa": 68.2}, "structure": {"cell": {"a": 7.481, "b": 9.924, "c": 8.235, "beta": 106.01}, "sites": [["Tl", "4e", 0.181, 0.1857, 0.05], ["Cr", "4e", 0.2377, 0.6006, 0.2613], ["P", "4e", 0.1317, 0.5958, 0.8331], ["P", "4e", 0.4344, 0.633, 0.6891], ["O", "4e", 0.0078, 0.5022, 0.2758], ["O", "4e", 0.0868, 0.7368, 0.7575], ["O", "4e", 0.1446, 0.5895, 0.017], ["O", "4e", 0.3168, 0.6044, 0.5116], ["O", "4e", 0.3314, 0.5546, 0.811], ["O", "4e", 0.371, 0.0745, 0.7672], ["O", "4e", 0.4446, 0.7185, 0.2401]], "relaxed_in": "r²SCAN+U (U = 1 eV on Cr)", "starting_structure": "a measured one from the Crystallography Open Database"}, "ground_state": {"method": "r²SCAN+U", "program": "dft", "energy_above_hull_meV_per_atom": 0, "band_gap_eV": 3.43, "band_gap_with_spin_orbit_eV": 3.42, "magnetic_order": "antiferromagnetic"}, "notes_on_the_results": {"notes": ["With 2% less and more volume (steps of 0.02 in ln V), and the shape and atoms relaxed, in the same magnetic order, the pressure changes by +1.42 and −1.31 GPa, which is a bulk modulus of 68.2 GPa. Each 1% of volume changes a by 0.44%, b by 0.30% and c by 0.29%, and the angles too.", "The r²SCAN+U gap changes by +37 meV when squeezed and by −46 meV when stretched. Those make no single slope. The squeezed side alone gives a dE/d ln V of −1.85 eV and the stretched side −2.31, and neither counts as a result.", "The least direct gap changes by +29 meV when squeezed and by −43 meV when stretched. Those make no single slope. The squeezed side alone gives a dE/d ln V of −1.44 eV and the stretched side −2.14, and neither counts as a result.", "The integral of the spin density's size, which is 0.28 μB per atom, changes by −0.08% when squeezed and by +0.07% when stretched, so d ln m/d ln V is 0.04."]}, "run_times": {"this_property": ["r²SCAN+U relaxation in a fixed cell, 7 runs (44 atoms, 72 k-points, spin-polarised): from 1.8 min (2 steps) to 5.9 min (6 steps) on 16 vCPUs (AMD EPYC), summing to 27 min.", "r²SCAN+U single point with band energies, 3 runs (44 atoms, 72 k-points, spin-polarised): from 1.9 min to 2.0 min (both of those: bands at 42 k-points) on 16 vCPUs (AMD EPYC), summing to 6.0 min.", "Together these used 8.9 vCPU-hours."]}}